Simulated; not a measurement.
{"formula": "BiSbSe3", "space_group": "Pnma", "property": "refractive index and optical absorption", "method": {"name": "r²SCAN+rVV10 by independent particles, moved to HSE06's gap, without excitons, local fields, phonons or spin–orbit coupling", "program": "dft", "known_error": "In our tests on 54 crystals with direct gaps over 1.2 eV, it missed the refractive index measured below the gap by 3% on average, while Abbe numbers were about a quarter too high, and absorption near the edge was often only half the measured."}, "notes": ["Local fields would lower the index and the absorption most for light polarised perpendicular to its layers. In our tests on four layered semiconductors, that index less the one within the layers was 0.2 to 0.6 too high, so a large birefringence may be half the real one, and a small one many times too small or of the wrong sign. If p, d or f levels of Bi and Sb form a band edge, spin–orbit coupling mixes them, which can shrink the spread between polarisations.", "The onsets share the error of HSE06's gap. In our tests on 56 compounds of Tl, Pb or Bi, HSE06 without spin–orbit coupling missed the measured gap by 0.5 eV on average, and was usually too wide.", "The remaining notes are on the crystal's structure and ground state.", "The ground state's band edges weren't searched for again with spin–orbit coupling, so its gap with that may be too wide. The ground state's two gaps alone don't show whether spin–orbit coupling has inverted the bands.", "Without spin–orbit coupling, the gap in r²SCAN+rVV10 of a compound of Pb, Bi or Po can be far wider than the real one, as it is in PbTe and Bi₂Te₃.", "With spin–orbit coupling a gap in r²SCAN+rVV10 is usually too narrow, unless the bands are inverted, so it needn't be nearer the real one than the gap without."], "caution": "Some of these results are doubtful; see the notes after them.", "structure": {"cell": {"a": 11.902, "b": 4.065, "c": 11.578}, "sites": [["Bi", "4c", 0.0098, 0.25, 0.1671], ["Sb", "4c", 0.3517, 0.25, 0.9546], ["Se", "4c", 0.0543, 0.25, 0.6293], ["Se", "4c", 0.2105, 0.25, 0.3049], ["Se", "4c", 0.3728, 0.25, 0.5556]], "relaxed_in": "r²SCAN+rVV10", "starting_structure": "a calculated one from the Materials Project"}, "values": {"refractive_index_at_long_wavelengths": 3.9, "electronic_permittivity": 15.2, "refractive_index_at_589_nm": 5.13, "refractive_index_at_589_nm_by_polarisation": {"along a": 4.33, "along b": 5.82, "along c": 5.13}, "birefringence_at_long_wavelengths": 0.562, "birefringence_at_589_nm": 1.488, "abbe_number": null, "onset_of_direct_absorption_at_1_per_μm_eV": 1.44, "onset_above_band_gap_eV": 0.1, "onset_of_direct_absorption_at_10_per_μm_eV": 1.87, "direct_absorption_at_589_nm_per_μm": 21, "efficiency_of_an_ideal_solar_cell_0.5_μm_thick_by_direct_absorption_percent": 29.7}, "ground_state": {"method": "r²SCAN+rVV10", "program": "dft", "energy_above_hull_meV_per_atom": 5, "magnetic_order": "none"}, "notes_on_the_results": {"notes": ["Every transition is moved up by 0.26 eV, which makes the least direct gap 1.40 eV, as in HSE06. The band gap in HSE06 is 1.34 eV, and without phonons nothing is absorbed between the two.", "The transition across r²SCAN+rVV10's least direct gap, at Γ, is allowed: its Kane energy 2|p|²/m is 2.03 eV, as a mean over polarisations (0.01 along a, 0.00 along b and 6.1 along c). That is summed over the 2 transitions within about 0.03 eV of the lowest.", "Some polarisation reaches 1 per μm at 1.42 eV, and at 1.70 eV all of them do, a spread of 0.28 eV. By axis, it is first reached at 1.68 eV along a, 1.70 eV along b and 1.42 eV along c.", "Up to 8 eV, the mean ε₂, smoothed, has a peak of 29 at 3.0 eV.", "Light of 589 nm lies above the direct gap, so the index there is the real part of a complex one, which we haven't tested and which can change fast with the wavelength. The mean index doesn't rise from 656 nm to 486, where it is 5.17 and 5.16, so it has no Abbe number.", "Sunlight (AM1.5G) offers 35.1 mA/cm² above the band gap of 1.34 eV, of which a film 500 nm thick on a mirror, with no reflection at its front, absorbs 31.1 by direct transitions. With only the radiative loss of a perfect absorber with that gap, a film's efficiency would be 29.7%.", "Spin–orbit coupling, which is left out, narrows the least direct gap by 0.35 eV, and may move the onsets by as much. A solar cell's efficiency could be far from this one."]}, "run_times": {"this_property": ["HSE06 single point with band energies (20 atoms, 32 k-points, bands at 3 k-points): 76 s on 32 vCPUs (AMD EPYC).", "r²SCAN+rVV10 single point with independent-particle optics, 2 runs (20 atoms, 32 k-points): 82 s (1 k-point for the optics, 31 empty bands) and 26 min (100 empty bands) on 4 vCPUs (AMD EPYC).", "Together these used 2.5 vCPU-hours."]}}